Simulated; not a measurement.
{"formula": "Ti5ZnIn4", "space_group": "P4/mmm", "property": "plasma frequency and Fermi velocity", "method": {"name": "r²SCAN", "program": "The DFT code and BoltzTraP2 26.3.1", "known_error": "In our tests on 28 metals, its plasma frequencies missed the measured ones by 13% in the median and were mostly too high, most of all in the magnets Fe and FeSn, at 1.7 and 2.6 times the measured."}, "notes": ["BoltzTraP2 interpolated the bands from 288 irreducible k-points. The sums over the Fermi surface are at 300 K, without spin–orbit coupling. The plasma frequency is Drude's, unscreened. All electrons are taken to have one mean free path λ, which isn't calculated. Correlations that make electrons heavier are left out.", "These are the figures of the magnetic order that is given, and can change much with that order.", "The remaining notes are on the crystal's structure and ground state.", "r²SCAN can give a metal moments that are too large, or that the real one lacks, and can choose the wrong order."], "caution": "The crystal's structure or ground state is in some doubt; see the notes after the results.", "values": {"plasma_frequency_eV": 3.49, "rms_fermi_velocity_1e5_m_per_s": 4.15, "resistivity_times_mean_free_path_1e-16_ohm_m2": 17.8, "lowest_plasma_frequency_eV": 1.61, "highest_plasma_frequency_eV": 4.12, "resistivity_times_mean_free_path_along_best_axis_1e-16_ohm_m2": 12.7, "resistivity_times_mean_free_path_along_worst_axis_1e-16_ohm_m2": 87.3, "spin_polarisation_of_current_percent": 0}, "structure": {"cell": {"a": 2.958, "c": 20.969}, "sites": [["Ti", "1a", 0, 0, 0], ["Ti", "2g", 0, 0, 0.2049], ["Ti", "2g", 0, 0, 0.4131], ["Zn", "1d", 0.5, 0.5, 0.5], ["In", "2h", 0.5, 0.5, 0.1025], ["In", "2h", 0.5, 0.5, 0.308]], "relaxed_in": "r²SCAN", "starting_structure": "a calculated one from the Alexandria database"}, "ground_state": {"method": "r²SCAN", "program": "dft", "energy_above_hull_meV_per_atom": 15, "magnetic_order": "ferrimagnetic", "kind_of_order_is_decided_in_this_method": false}, "notes_on_the_results": {"notes": ["The plasma frequency is 4.12 eV in the ab plane and 1.61 along c, with a root mean square of 3.49.", "The resistivity times λ is 12.7 × 10⁻¹⁶ Ω m² in the ab plane and 87.3 along c, with a harmonic mean of 17.8.", "The mean plasma frequency is 2.46 eV for the majority spin and 2.47 eV for the minority spin, which add in squares. In these sums the two spins have 0.28 and 0.21 states per eV and atom, with root-mean-square velocities of 3.87 and 4.51 × 10⁵ m/s. With one relaxation time, the current's spin polarisation is 0%.", "The remaining notes are on the crystal's structure and ground state.", "The magnetic order is undecided, since the lowest states are too close to rank with confidence."]}, "run_times": {"this_property": ["r²SCAN single point with band energies, 5 runs (10 atoms, 576 k-points, spin-polarised): from 19 s (bands at 63 k-points) to 39 s (bands at 288 k-points) on 16 vCPUs (AMD EPYC), summing to 2.5 min.", "BoltzTraP2, band interpolation and Boltzmann transport, 3 runs (10 atoms): from 9 s (14 bands, 63 irreducible k-points) to 10 s (15 bands, 288 irreducible k-points) on 4 vCPUs (AMD EPYC), summing to 29 s.", "Together these used 42 vCPU-minutes."]}}